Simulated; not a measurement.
{"formula": "Mg14TiVO16", "space_group": "Pmmm", "property": "magnetic ground state among collinear orders", "method": {"name": "r²SCAN+U (U = 1.4 eV on Ti and 1 eV on V)", "program": "dft", "known_error": "On oxides and halides with a U in our tests, it told rightly whether a magnet has a net moment or is an antiferromagnet in 158 of 184, missed measured ordered moments by 0.3 μB on average, and gave an order to 10 of 11 that really have none. Its competing phases and elements may have used any of our builds. Put on one zero, their energies agreed within 0.13 meV per atom in nine of ten, but about one magnetic run in fifty ended in another state."}, "notes": ["The moments are spins alone, and a site's is that within a sphere whose radius is about 0.4 of its atom's shortest bond.", "In our tests on oxides, the gap in r²SCAN with a U missed measured ones by 0.5 eV on average, and was about as often too wide as too narrow."], "caution": "Some of these results are doubtful; see the notes after them.", "values": {"magnetic_order": "antiferromagnetic", "kind_of_order_is_decided_in_this_method": true, "net_moment_μB_per_formula_unit": 0.0, "site_moments_μB": {"Ti": [1.3, -1.3], "V": [2.18, -2.18]}, "list_of_orders": [{"order": "the ground state's order (spins opposed in all of the Ti–V pairs at 4.23 Å, all of the Ti–Ti pairs at 4.24 Å, all of the V–V pairs at 4.24 Å and none of the Ti–Ti pairs at 8.48 Å)", "energy_meV_per_magnetic_atom": -63}, {"order": "spins opposed in all of the Ti–V pairs at 4.23 Å, all of the Ti–Ti pairs at 4.24 Å, all of the V–V pairs at 4.24 Å and all of the Ti–Ti pairs at 8.48 Å", "energy_meV_per_magnetic_atom": -63}, {"order": "spins opposed in half of the Ti–V pairs at 4.23 Å, all of the Ti–Ti pairs at 4.24 Å, all of the V–V pairs at 4.24 Å and none of the Ti–Ti pairs at 8.48 Å", "energy_meV_per_magnetic_atom": -51}, {"order": "Ti opposed to V (spins opposed in all of the Ti–V pairs at 4.23 Å, none of the Ti–Ti pairs at 4.24 Å, none of the V–V pairs at 4.24 Å and none of the Ti–Ti pairs at 8.48 Å)", "energy_meV_per_magnetic_atom": -25}, {"order": "parallel spins", "energy_meV_per_magnetic_atom": 0}]}, "structure": {"cell": {"a": 4.229, "b": 8.49, "c": 8.457}, "sites": [["Mg", "1a", 0, 0, 0], ["Mg", "1c", 0, 0, 0.5], ["Mg", "2o", 0.5, 0.2474, 0], ["Mg", "2p", 0.5, 0.2483, 0.5], ["Mg", "2s", 0.5, 0, 0.2499], ["Mg", "2t", 0.5, 0.5, 0.2531], ["Mg", "4u", 0, 0.2478, 0.2494], ["Ti", "1e", 0, 0.5, 0], ["V", "1g", 0, 0.5, 0.5], ["O", "1b", 0.5, 0, 0], ["O", "1d", 0.5, 0, 0.5], ["O", "1f", 0.5, 0.5, 0], ["O", "1h", 0.5, 0.5, 0.5], ["O", "2m", 0, 0.2387, 0], ["O", "2n", 0, 0.2452, 0.5], ["O", "2q", 0, 0, 0.2516], ["O", "2r", 0, 0.5, 0.2506], ["O", "4v", 0.5, 0.2511, 0.2503]], "relaxed_in": "r²SCAN+U (U = 1.4 eV on Ti and 1 eV on V)", "starting_structure": "a calculated one from the Alexandria database"}, "ground_state": {"method": "r²SCAN+U", "program": "dft", "energy_above_hull_meV_per_atom": 49}, "notes_on_the_results": {"notes": ["By their coarse meshes of k-points, the list's energies can be several meV off.", "The lowest calculated mixture of competing phases rests on the fitted energy of V, with which that metal's compounds are usually off by 0.1 eV for each of its atoms, and seldom by over 0.3. Alloys and other metal-rich compounds of V are left out in r²SCAN+U, and one of them might lower the mixture.", "Spins are opposed in all of the Ti–Ti pairs at 4.23 Å and in all of the Ti–V pairs at 4.23 Å. The spins form alternating (102) layers, 3.0 Å apart. The pairs that O bridges at over 140° are Ti–O–Ti at 4.23 Å (180°), all opposed; Ti–O–V at 4.23 Å (180°), all opposed; and V–O–V at 4.23 Å (180°), all opposed.", "This is the lowest state found from 15 collinear starts. The list's distances and energies, per Ti or V atom, are from rougher runs with fewer k-points, on the structure relaxed from parallel spins. With the two compared states relaxed and with the full k-points, this state lies 64 meV per Ti or V atom below parallel spins. The list leaves out further states, from −51 up.", "The electrons with a U may settle in several states, and this is the lowest that a search found in this cell."]}}